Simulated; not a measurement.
{"formula": "MgNb2Co2", "space_group": "P4/mbm", "property": "magnetic moments under pressure", "method": {"name": "r²SCAN, from cells of slightly less and more volume with the shape and atoms relaxed, at 0 K", "program": "dft", "known_error": "In our tests of r²SCAN on three strongly magnetic metals, the net moment's fall with pressure was within 12% of the measured one in two of them, but three times too small in YFe₂, and in 29 crystals whose d ln m/d ln V was 1 or more, another meta-GGA found no magnetic order in half, and typically differed by a factor of two in the rest."}, "notes": ["The remaining notes are on the crystal's structure and ground state.", "r²SCAN puts the magnetic metals Cr, Fe and Co too low in energy beside many of their compounds, so one that has been made can seem unstable, most of all where that element is among its competing phases.", "r²SCAN can give a metal moments that are too large, or that the real one lacks, and can choose the wrong order."], "structure": {"cell": {"a": 7.107, "c": 3.007}, "sites": [["Mg", "2a", 0, 0, 0], ["Nb", "4h", 0.1657, 0.6657, 0.5], ["Co", "4g", 0.3708, 0.8708, 0]], "relaxed_in": "r²SCAN", "starting_structure": "a calculated one from the Alexandria database"}, "values": {"log_moment_slope_with_log_volume": 3.55, "hydrostatic_bulk_modulus_GPa": 146}, "ground_state": {"method": "r²SCAN", "program": "dft", "energy_above_hull_meV_per_atom": 94, "magnetic_order": "antiferromagnetic"}, "notes_on_the_results": {"notes": ["With 2% less and more volume (steps of 0.02 in ln V), and the shape and atoms relaxed, in the same magnetic order, the pressure changes by +3.04 and −2.79 GPa, which is a bulk modulus of 146 GPa. Each 1% of volume changes a by 0.34% and c by 0.32%.", "The integral of the spin density's size, which is 0.56 μB per atom, changes by −7.20% when squeezed and by +7.00% when stretched, so d ln m/d ln V is 3.55."]}, "run_times": {"this_property": ["r²SCAN relaxation in a fixed cell, 5 runs (10 atoms, 550 k-points, spin-polarised): from 12 s (1 step) to 36 s (3 steps) on 16 vCPUs, summing to 2.2 min."]}}